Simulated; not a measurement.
{"formula": "Rb2KInSb2", "space_group": "Ibam", "property": "electric field gradients and quadrupole couplings", "method": {"name": "r²SCAN+rVV10", "program": "dft", "known_error": "In our tests on 74 crystals, 83 quadrupole couplings of various elements lay typically 10% from the measured ones, and within 25% four times in five, though small ones can be far off."}, "notes": ["The gradients are for atoms at rest. Vzz is the tensor's principal value of largest size. A coupling is the size of eQVzz/h, for the isotope's tabulated quadrupole moment Q (Stone, IAEA, INDC(NDS)-0833, 2021).", "Spin–orbit coupling is left out, which can move the gradients at and beside In and Sb. In our tests it moved some heavy elements' by next to nothing, and Bi's in Bi₂Se₃ by over half.", "The remaining notes are on the crystal's structure and ground state.", "Without spin–orbit coupling, a narrow gap in r²SCAN+rVV10 of a compound of Sb, Te, Hg or Tl can be too wide as well as too narrow.", "With spin–orbit coupling a gap in r²SCAN+rVV10 is usually too narrow, so it needn't be nearer the real one than the gap without."], "caution": "Some of these results are doubtful; see the notes after them.", "structure": {"cell": {"a": 7.94, "b": 16.108, "c": 7.497}, "sites": [["Rb", "8j", 0.2389, 0.3284, 0], ["K", "4a", 0, 0, 0.25], ["In", "4b", 0.5, 0, 0.25], ["Sb", "8j", 0.1971, 0.5998, 0]], "relaxed_in": "r²SCAN+rVV10", "starting_structure": "a calculated one from the Open Quantum Materials Database"}, "values": {"sites": {"Rb": {"Vzz_1e21_V_per_m2": -4.22, "asymmetry": 0.38, "isotope": "87Rb", "quadrupole_coupling_size_MHz": 13.6, "highest_NQR_line_MHz": 6.98}, "K": {"Vzz_1e21_V_per_m2": 2.01, "asymmetry": 0.91, "isotope": "39K", "quadrupole_coupling_size_MHz": 2.93, "highest_NQR_line_MHz": 1.66}, "In": {"Vzz_1e21_V_per_m2": 0.81, "asymmetry": 0.5, "isotope": "115In", "quadrupole_coupling_size_MHz": 15.2, "highest_NQR_line_MHz": 2.48}, "Sb": {"Vzz_1e21_V_per_m2": -26.3, "asymmetry": 0.14, "Vzz_axis": "at 88° to its shortest bond (to In)", "isotope": "121Sb", "quadrupole_coupling_size_MHz": 345, "highest_NQR_line_MHz": 103}}}, "ground_state": {"method": "r²SCAN+rVV10", "program": "dft", "energy_above_hull_meV_per_atom": 0, "magnetic_order": "none"}, "notes_on_the_results": {"notes": ["Among the atoms of Sb, Vzz lies along 2 different directions.", "By Löwdin's projections, Sb's p orbital along the axis of Vzz holds 1.67 electrons, and the two across it 1.28 each on average. These counts move charge from anions to cations, so they compare only between sites with like neighbours, and to about 0.03 electron. In our tests such counts followed large changes of a gradient, but not always those of about 10%.", "Where the asymmetry is near 1, Vzz's sign and axis say little."]}, "run_times": {"this_property": ["r²SCAN+rVV10 single point with electric field gradients (12 atoms, 75 k-points): 25 s on 4 vCPUs (AMD EPYC).", "r²SCAN+rVV10 single point (12 atoms, 75 k-points): 32 s on 4 vCPUs (AMD EPYC).", "Together these used 3.8 vCPU-minutes."]}}